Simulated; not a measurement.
{"material": "amorphous Ge₄₇As₈Se₄₅", "nominal_atomic_percent": {"As": 8.0, "Ge": 47.0, "Se": 45.0}, "how_its_cells_were_made": "A learned potential (a NEP) cooled 6 melts of about 100 atoms (starting temperature 1200 K) at 0.7 K/ps, under 0.3 GPa, and another, PET-MAD, annealed them. VASP, in r²SCAN+rVV10 without spin, then relaxed each glass's atoms and volume at 0 K. The melts were cooled under a load, which was chosen to bring six trial glasses near their measured densities. So fast a quench leaves more disorder than a real glass has, and the composition may really crystallise or unmix.", "cell": "Number 3 of 6. One cell's values scatter about the glass's.", "atoms_in_the_cell": {"As": 8, "Ge": 47, "Se": 45}, "structure": {"method": "A learned potential's quench, last relaxed in r²SCAN+rVV10 by our DFT code.", "cubic_cell_side_angstrom": 13.763, "positions_angstrom": {"As": [[1.68, 9.52, 10.7], [5.49, 5.52, 13.2], [10.19, 8.18, 1.07], [9.58, 3.28, 4.5], [7.7, 12.02, 6.06], [9.22, 13.09, 2.63], [8.44, 10.12, 7.46], [0.46, 7.38, 10.63]], "Ge": [[13.33, 10.71, 10.32], [5.76, 3.5, 1.09], [0.75, 6.08, 3.18], [1.36, 5.1, 0.94], [7.55, 8.97, 3.27], [4.22, 6.96, 9.97], [9.82, 0.29, 10.03], [12.61, 4.98, 6.37], [13.07, 1.09, 8.64], [6.66, 2.04, 11.98], [2.33, 13.2, 7.52], [9.83, 10.31, 10.97], [2.87, 2.08, 9.87], [13.63, 0.73, 12.65], [6.71, 0.14, 1.82], [4.56, 1.27, 5.16], [6.43, 9.1, 8.86], [9.67, 5.09, 8.32], [12.39, 7.54, 6.94], [10.21, 11.47, 8.7], [0.8, 12.41, 4.58], [10.46, 0.95, 4.13], [10.69, 3.46, 6.73], [10.75, 1.24, 7.86], [3.23, 6.38, 13.58], [0.45, 2.93, 9.78], [8.2, 2.18, 10.05], [7.27, 9.18, 12.95], [5.54, 10.86, 5.78], [10.06, 8.59, 6.25], [6.83, 12.23, 11.39], [1.5, 9.43, 13.18], [0.96, 11.29, 0.99], [13.56, 3.23, 13.64], [11.67, 7.4, 12.84], [4.85, 3.66, 11.82], [6.99, 4.03, 6.24], [11.49, 13.06, 1.54], [11.02, 7.02, 3.05], [3.92, 4.72, 3.7], [0.91, 6.96, 8.19], [8.81, 11.06, 4.06], [4.17, 11.73, 3.78], [6.55, 7.41, 1.41], [6.95, 6.0, 10.23], [13.68, 13.2, 10.43], [11.29, 4.52, 3.04]], "Se": [[8.99, 7.2, 4.46], [7.33, 2.2, 7.77], [10.93, 13.44, 6.08], [1.77, 11.16, 6.5], [2.85, 2.48, 12.31], [6.21, 5.15, 3.05], [1.47, 13.5, 0.48], [7.59, 13.02, 9.33], [5.65, 10.16, 11.21], [5.82, 8.66, 4.94], [3.04, 0.16, 3.68], [4.93, 4.47, 9.54], [7.99, 2.81, 0.03], [10.94, 10.3, 4.74], [0.79, 1.03, 6.7], [0.09, 7.76, 0.33], [3.23, 7.24, 7.8], [12.85, 4.03, 11.41], [4.71, 10.58, 7.99], [5.4, 0.01, 12.44], [11.89, 10.05, 12.21], [5.73, 11.53, 2.01], [12.32, 10.11, 8.27], [7.57, 6.16, 7.67], [6.69, 1.15, 4.2], [2.3, 5.97, 11.27], [8.86, 8.14, 11.36], [2.76, 6.69, 4.3], [8.61, 11.47, 12.86], [11.32, 13.72, 13.05], [12.5, 1.0, 2.86], [13.45, 4.04, 4.21], [2.73, 3.38, 2.18], [9.07, 4.39, 10.57], [2.33, 13.21, 9.94], [11.28, 6.64, 9.04], [8.68, 6.31, 0.83], [13.12, 7.88, 3.96], [2.09, 10.55, 3.13], [4.61, 0.1, 7.21], [3.67, 8.72, 0.13], [4.0, 3.51, 5.8], [12.53, 10.94, 1.88], [11.35, 4.14, 0.71], [0.77, 4.47, 7.82]]}}, "density": {"method": "The volume that VASP's r²SCAN+rVV10 gave after the learned potential's quench.", "known_error": "It was about 4% under the measured density in 32 chalcogenide glasses and films.", "g_per_cm3": 4.82}, "thermal_conductivity": {"method": "Calculated by the harmonic theory of Allen and Feldman, in r²SCAN+rVV10 without spin, by our plane-wave PAW DFT code. That relaxed the cell's atoms again at its volume, to 0.003 eV/Å, and found its force constants by perturbation theory, at 300 eV and Γ. They were interpolated to 4×4×4 wavevectors, with the long-ranged forces of the Born charges. A mode's diffusivity sums its couplings to the others by the heat flux, and we gave that sum's delta function a Gaussian's standard deviation of 0.44 meV, which is four spacings of the lower half of the modes. The modes have Bose–Einstein statistics, and the structure is frozen at every temperature. Anharmonicity, the long free paths of sound waves, any electrons' heat and a film's interfaces are left out.", "known_error": "It usually reads low, and it failed its check on changes. For about 35 chalcogenide glasses and films at room temperature, it gave a median of about 0.75 of the measured value, and 0.6 to 1.15 for eight in ten. Most bulk selenides read about 0.7, as did Ge₂Sb₂Te₅, the best-measured film, while one laboratory's films and two Te-rich glasses mostly read high. It followed the changes among bulk Ge–Ga–Se glasses, but among like tellurides it did worse than assuming none. Other temperatures are unchecked, and many such glasses soften or crystallise below 600 K.", "at_300_k_w_per_m_k": 0.204, "along_x_y_and_z_at_300_k_w_per_m_k": [0.194, 0.209, 0.209], "by_temperature_w_per_m_k": {"100 K": 0.18, "150 K": 0.194, "200 K": 0.199, "250 K": 0.202, "300 K": 0.204, "400 K": 0.206, "500 K": 0.206, "600 K": 0.207}}, "dielectric_response": {"method": "Perturbation theory in r²SCAN+rVV10 by our DFT code, on one shifted k-point, with the ions' part from the harmonic modes at Γ. One soft mode can dominate that part in a cell.", "known_error": "These weren't checked against measurements, and defect levels in a quenched cell's gap can inflate them. In 99 chalcogenide cells the electronic constant was a median 6% above that of a method in VASP, and the static one 9%. In this cell, the program warned that the k-points may be too few for this response.", "electronic_dielectric_constant": 13.1, "static_dielectric_constant": 22.5, "mean_born_charges_e": {"As": -0.75, "Ge": 1.98, "Se": -1.94}}, "run_times": ["r²SCAN+rVV10 relaxation, perturbation theory with a field and Allen–Feldman sums in our DFT code (100 atoms): 950 s on 16 vCPUs (AMD EPYC)."]}